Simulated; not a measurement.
{"formula": "TlCuMnS3", "space_group": "P2_1/m", "property": "band gap", "method": {"name": "HSE06, without phonons or spin–orbit coupling", "program": "dft", "known_error": "In our tests HSE06 left no gap in two magnets that are measured to have one of about 1 eV or more."}, "notes": ["The calculation keeps the crystal's symmetry, so it could miss a gap that needs orbitals or charges to order, or atoms to pair.", "The remaining notes are on the crystal's structure and ground state.", "Without a U, r²SCAN can turn an insulating sulfide or selenide with moments into a metal, as r²SCAN did GaV₄S₈ in our tests, though most such metals had no gap in HSE06 either.", "r²SCAN can give a metal moments that are too large, or that the real one lacks, and can choose the wrong order."], "caution": "The crystal's structure or ground state is in some doubt; see the notes after the results.", "values": {"band_gap_eV": 0.0}, "structure": {"cell": {"a": 8.103, "b": 3.605, "c": 9.042, "beta": 112.25}, "sites": [["Tl", "2e", 0.272, 0.25, 0.2412], ["Cu", "2e", 0.4226, 0.25, 0.9016], ["Mn", "2e", 0.822, 0.25, 0.3521], ["S", "2e", 0.3727, 0.25, 0.6356], ["S", "2e", 0.7334, 0.25, 0.0665], ["S", "2e", 0.9719, 0.25, 0.6336]], "relaxed_in": "r²SCAN", "starting_structure": "a calculated one from the Alexandria database"}, "ground_state": {"method": "r²SCAN", "program": "dft", "energy_above_hull_meV_per_atom": 38, "band_gap_eV": 0.0, "band_gap_with_spin_orbit_eV": 0.0, "magnetic_order": "ferromagnetic", "kind_of_order_is_decided_in_this_method": false}, "notes_on_the_results": {"notes": ["It isn't counted as a half-metal in HSE06: the minority spin has a gap of 1.92 eV, but the Fermi level lies at or beyond its lower edge.", "The remaining notes are on the crystal's structure and ground state.", "The magnetic order is undecided, since the lowest states are too close to rank with confidence."]}, "run_times": {"this_property": ["HSE06 single point with band energies, 2 runs (12 atoms, 72 k-points, bands at 9 k-points, spin-polarised): 5.3 to 7.1 min each on 16 vCPUs (Intel Xeon).", "PBEsol+U single point, 6 runs (12 atoms, 12 k-points, spin-polarised): 9 to 19 s each on 4 vCPUs (Intel Xeon), summing to 76 s.", "PBEsol+U search for the lowest filling of the orbitals (12 atoms, 12 k-points, spin-polarised, light settings): 21 s on 4 vCPUs (Intel Xeon).", "Together these used 3.4 vCPU-hours."]}}